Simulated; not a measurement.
{"formula": "FeNiSi", "space_group": "Pnma", "property": "band gap", "method": {"name": "HSE06, without phonons or spin–orbit coupling", "program": "dft", "known_error": "In our tests HSE06 closed several narrow gaps, of up to 0.3 eV, and an optical one of 0.75 eV. A zero can also be false where the real crystal has a lower symmetry."}, "notes": ["The remaining notes are on the crystal's structure and ground state.", "r²SCAN puts the magnetic metals Cr, Fe and Co too low in energy beside many of their compounds, so one that has been made can seem unstable, most of all where that element is among its competing phases.", "r²SCAN can give a metal moments that are too large, or that the real one lacks, and can choose the wrong order."], "structure": {"cell": {"a": 5.581, "b": 3.563, "c": 6.871}, "sites": [["Fe", "4c", 0.0391, 0.25, 0.1825], ["Ni", "4c", 0.1448, 0.25, 0.5587], ["Si", "4c", 0.2448, 0.25, 0.8759]], "relaxed_in": "r²SCAN", "starting_structure": "a calculated one from the Materials Project"}, "values": {"band_gap_eV": 0.0}, "ground_state": {"method": "r²SCAN", "program": "dft", "energy_above_hull_meV_per_atom": 32, "band_gap_eV": 0.0, "magnetic_order": "antiferromagnetic"}, "notes_on_the_results": {"notes": ["The remaining notes are on the crystal's structure and ground state.", "Against the structure on which the magnetic orders were first compared, the lowest one's relaxation shifts atoms by up to 0.05 Å."]}, "run_times": {"this_property": ["HSE06 single point with band energies (12 atoms, 108 k-points, bands at 10 k-points, spin-polarised): 7.3 min on 16 vCPUs (AMD EPYC).", "HSE06 single point (12 atoms, 108 k-points, spin-polarised): 3.2 min on 16 vCPUs (AMD EPYC).", "Together these used 2.8 vCPU-hours."]}}